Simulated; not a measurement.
{"formula": "Au4Zn5", "space_group": "I4/mmm", "property": "Mössbauer parameters", "of": {"nucleus": "197Au"}, "method": {"name": "r²SCAN", "program": "dft", "known_error": "Those of linear gold(I) were 11 to 38% too small, and those of square-planar gold(III) up to 1.9 mm/s off, most of all where the measured one is near zero."}, "notes": ["Spin–orbit coupling is left out, which can move the gradients at and beside Au. In our tests it moved some heavy elements' by next to nothing, and Bi's in Bi₂Se₃ by over half.", "Where the asymmetry is near 1, the signs and Vzz's axis say little."], "structure": {"cell": {"a": 8.374, "c": 3.986}, "sites": [["Au", "8i", 0.3153, 0, 0], ["Zn", "2a", 0, 0, 0], ["Zn", "8h", 0.3338, 0.3338, 0]], "relaxed_in": "r²SCAN", "starting_structure": "a calculated one from the Alexandria database"}, "values": {"sites": {"Au": {"isomer_shift_mm_per_s": null, "quadrupole_splitting_mm_per_s": -0.15, "Vzz_1e21_V_per_m2": -1.24, "asymmetry": 0.93, "Vzz_axis": "along c"}}}, "ground_state": {"method": "r²SCAN", "program": "dft", "energy_above_hull_meV_per_atom": 51, "magnetic_order": "none"}, "notes_on_the_results": {"notes": ["The parameters are for atoms at rest. Velocities are for the γ ray of 77.3 keV. The splitting has the sign of eQVzz, for the ground level's tabulated quadrupole moment Q of +547 mb (Stone, IAEA, INDC(NDS)-0833, 2021).", "At Au the isomer shift comes out as +1.66 mm/s.", "At Au, a coarser mesh of k-points changes the quadrupole splitting by 0.01 mm/s.", "By Löwdin's projections in the DFT code, Au's d orbitals hold 9.77 electrons, and dxy + dx²−y² − (dxz + dyz)/2 − dz² is 0.00, with z along the axis of Vzz. These counts move charge from anions to cations, so they compare only between sites with like neighbours, and to about 0.03 electron. A positive imbalance makes Vzz more positive, but uneven p orbitals, which aren't counted, often outweigh it.", "The isomer shift is against a source in Pt, from the density at the nucleus by a straight line that is fitted to the measured shifts of 12 sites. It misses those by nearly a fifth of their range, so the shift isn't given as a value.", "The remaining notes are on the crystal's structure and ground state.", "Another structure of this formula, one from Alexandria in space group C2/m, lies 25 meV per atom below the crystal."]}, "run_times": {"this_property": ["r²SCAN single point with electric field gradients (9 atoms, 3,000 k-points): 38 s on 4 vCPUs (Intel Xeon).", "r²SCAN single point with electric field gradients on a coarser k-mesh as a check (9 atoms, 1,440 k-points): 46 s on 4 vCPUs (Intel Xeon).", "r²SCAN single point (9 atoms, 648 k-points): 44 s on 4 vCPUs (Intel Xeon).", "Together these used 8.5 vCPU-minutes."]}}